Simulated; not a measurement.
{"formula": "Ba2CoN2", "space_group": "I4/mmm", "property": "magnetic ground state among collinear orders", "method": {"name": "r²SCAN", "program": "dft", "known_error": "On insulators without a U in our tests, it told rightly whether a magnet has a net moment or is an antiferromagnet in 124 of 135, missed measured ordered moments by 0.4 μB on average, and gave an order to 9 of 22 that really have none. Its competing phases and elements may have used any of our builds. Put on one zero, their energies agreed within 0.13 meV per atom in nine of ten, but about one magnetic run in fifty ended in another state."}, "notes": ["The moments are spins alone, and a site's is that within a sphere whose radius is about 0.4 of its atom's shortest bond."], "caution": "Some of these results are doubtful; see the notes after them.", "structure": {"cell": {"a": 4.109, "c": 13.037}, "sites": [["Ba", "4e", 0, 0, 0.3503], ["Co", "2a", 0, 0, 0], ["N", "4e", 0, 0, 0.1355]], "relaxed_in": "r²SCAN", "starting_structure": "a calculated one from the Materials Project"}, "values": {"magnetic_order": "antiferromagnetic", "kind_of_order_is_decided_in_this_method": true, "net_moment_μB_per_formula_unit": 0.0, "site_moments_μB": {"Co": [2.03, -2.03], "N": [0.22, -0.22]}, "list_of_orders_from_another_structure_or_filling": [{"order": "spins opposed in 1/4 of the Co–Co pairs at 4.12 Å and 1/4 at 7.11 Å", "energy_meV_per_magnetic_atom": -4.5}, {"order": "parallel spins", "energy_meV_per_magnetic_atom": 0}, {"order": "spins opposed in none of the Co–Co pairs at 4.12 Å and all at 7.11 Å", "energy_meV_per_magnetic_atom": 4.0}, {"order": "an order that has the ground state's share of opposed spins among its nearest pairs (spins opposed in half of the Co–Co pairs at 4.12 Å and half at 7.11 Å)", "energy_meV_per_magnetic_atom": 61}, {"order": "spins opposed in all of the Co–Co pairs at 4.12 Å and half at 7.11 Å", "energy_meV_per_magnetic_atom": 75}]}, "ground_state": {"method": "r²SCAN", "program": "dft", "energy_above_hull_meV_per_atom": 23}, "notes_on_the_results": {"notes": ["By their coarse meshes of k-points, the list's energies can be several meV off.", "The runs in the list of orders may have had another structure, spin state or filling of the orbitals than the ground state, so their energies needn't measure the coupling of its spins.", "Spins are opposed in half of the Co–Co pairs at 4.11 Å and in all at 5.81 Å. The spins form alternating (101) layers, 3.9 Å apart.", "This is the lowest state found from six collinear starts and from another calculation's result. The list's distances and energies, per Co, are from rougher runs with fewer k-points, on the structure relaxed from parallel spins. With the two compared states relaxed and with the full k-points, this state lies 10.5 meV per Co below parallel spins. The two may differ in their structure, moments or orbitals as well as their order, so that needn't be a coupling of the spins, and the lead may be smaller. The list leaves out the state without moments, which lies at +683. In the list, the states at 0 and +4.0 are metals.", "Without a U, the gap in r²SCAN of a compound with moments on an open d shell can be several times too narrow.", "The search for the ground state also went on from the structure and moments of another calculation of this crystal, which had ended lower than its usual starts, and whose times aren't counted here."]}}